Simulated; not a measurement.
{"formula": "C24H30N8NiO12", "space_group": "P-1", "property": "magnetic ground state among collinear orders", "method": {"name": "r²SCAN+rVV10", "program": "dft", "known_error": "On metals of V to Ni other than oxides and halides in our tests, it told rightly whether a magnet has a net moment or is an antiferromagnet in 82 of 96, made strong magnets' net moments 14% too large on average, and gave moments to 13 of 22 that have no magnetic order. Its competing phases and elements may have used any of our builds. Put on one zero, their energies agreed within 0.13 meV per atom in nine of ten, but about one magnetic run in fifty ended in another state."}, "notes": ["The moments are spins alone, and a site's is that within a sphere whose radius is about 0.4 of its atom's shortest bond.", "A label such as O3 counts that element's sites, in the structure's order.", "The polarisation is averaged over about 0.1 eV.", "In our tests, without rVV10, r²SCAN made most magnetic metals' net moments too large, a few by over half. A weak moment can be several times too large, and even a large one may not be real.", "Without a U, r²SCAN+rVV10 can turn an insulating salt or complex with moments into a metal."], "caution": "Some of these results are doubtful; see the notes after them.", "structure": {"cell": {"a": 7.558, "b": 9.585, "c": 10.074, "alpha": 99.33, "beta": 96.05, "gamma": 110.46}, "sites": [["Ni", "1a", 0, 0, 0], ["C", "2i", 0.0681, 0.3324, 0.0583], ["C", "2i", 0.1364, 0.7033, 0.917], ["C", "2i", 0.2083, 0.8307, 0.8405], ["C", "2i", 0.2818, 0.2456, 0.9304], ["C", "2i", 0.291, 0.1041, 0.845], ["C", "2i", 0.2868, 0.0713, 0.2564], ["C", "2i", 0.3135, 0.2725, 0.4612], ["C", "2i", 0.3504, 0.7433, 0.417], ["C", "2i", 0.3857, 0.1699, 0.3961], ["C", "2i", 0.4117, 0.3641, 0.5879], ["C", "2i", 0.4206, 0.6422, 0.3481], ["C", "2i", 0.4448, 0.8379, 0.5432], ["O", "2i", 0.086, 0.6585, 0.246], ["O", "2i", 0.1033, 0.8319, 0.42], ["O", "2i", 0.1536, 0.103, 0.1977], ["O", "2i", 0.2066, 0.4948, 0.5897], ["O", "2i", 0.3448, 0.97, 0.2091], ["O", "2i", 0.4237, 0.5501, 0.7696], ["N", "2i", 0.0847, 0.2107, 0.9571], ["N", "2i", 0.1679, 0.7451, 0.3571], ["N", "2i", 0.2314, 0.9808, 0.9209], ["N", "2i", 0.3415, 0.4772, 0.6537], ["H", "2i", -0.0026, 0.1996, 0.8683], ["H", "2i", 0.1198, 0.4401, 0.0235], ["H", "2i", 0.1073, 0.8084, 0.7465], ["H", "2i", 0.1622, 0.3442, 0.1529], ["H", "2i", 0.1428, 0.6012, 0.8552], ["H", "2i", 0.1839, 0.2814, 0.4138], ["H", "2i", 0.1885, 0.0677, 0.749], ["H", "2i", 0.2328, 0.7297, 0.0146], ["H", "2i", 0.3265, 0.3428, 0.8806], ["H", "2i", 0.329, 1.0043, 1.0079], ["H", "2i", 0.3457, 0.8351, 0.8119], ["H", "2i", 0.3769, 0.2778, 0.0291], ["H", "2i", 0.3454, 0.5694, 0.2503], ["H", "2i", 0.3863, 0.9151, 0.595], ["H", "2i", 0.434, 0.1234, 0.8206]], "relaxed_in": "r²SCAN+rVV10", "starting_structure": "a measured one from the Crystallography Open Database"}, "values": {"magnetic_order": "ferromagnetic", "kind_of_order_is_decided_in_this_method": false, "net_moment_μB_per_formula_unit": 2.0, "magnetisation_T": 0.035, "site_moments_μB": {"Ni": 1.4, "O3": 0.04}, "spin_polarisation_at_fermi_level_percent": 81, "whole_band_gap_of_the_insulating_spin_eV": 1.62, "list_of_orders": [{"order": "parallel spins", "energy_meV_per_magnetic_atom": 0}, {"order": "spins opposed in none of the Ni–Ni pairs at 7.56 Å, all at 9.59 Å and none at 10.07 Å", "energy_meV_per_magnetic_atom": 3.4}, {"order": "spins opposed in all of the Ni–Ni pairs at 7.56 Å, all at 9.59 Å and none at 10.07 Å", "energy_meV_per_magnetic_atom": 3.6}, {"order": "spins opposed in all of the Ni–Ni pairs at 7.56 Å, none at 9.59 Å and all at 10.07 Å", "energy_meV_per_magnetic_atom": 3.8}]}, "ground_state": {"method": "r²SCAN+rVV10", "program": "dft", "energy_above_hull_meV_per_atom": 350}, "notes_on_the_results": {"notes": ["By their coarse meshes of k-points, the list's energies can be several meV off.", "Its volume ends 8% smaller than in the measured structure from which it began. The calculation leaves out thermal and zero-point expansion.", "The magnetic order is undecided, since the lowest states are too close to rank with confidence. One of them has opposed spins and no net moment, and the values are for another.", "This is the lowest state found from nine collinear starts. The list's distances and energies, per Ni, are from rougher runs with fewer k-points, on the structure relaxed from parallel spins. With the two compared states relaxed and with the full k-points, the best other state lies 3.3 meV per Ni higher. The list leaves out further states, from +3.9 up.", "Other spin states of Ni were relaxed from the one that is given, of a net 2 μB per Ni, with any net moment held. They kept its symmetry, so another distortion could lower them. The state without spin polarisation lies 637 meV per Ni higher. Holding a net 4 μB per Ni in place of 2 costs 1.9 eV with no atom moved, so that wasn't relaxed.", "The ground state's Fermi level lies about 0.1 eV above a gap of about 0.9 eV, with 1 electron between them for every 75 atoms, and about 0.6 eV below a gap of about 1.1 eV, with 8 holes between them for every 75 atoms. It is a half-metal, with its gap in the minority spin. The polarisation's average reaches an edge of that gap, so the polarisation isn't a half-metal's 100% in the other spin, and the crystal may only be near one."]}}